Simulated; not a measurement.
{"formula": "Al2SnTe", "space_group": "I-42d", "property": "electronic permittivity and Born charges", "method": {"name": "HSE06 perturbation theory, with the ions held, on the structure from r²SCAN+rVV10", "program": "dft", "known_error": "In our tests of HSE06 on 19 crystals without moments, the electronic permittivity was typically 2% from the measured one, and at worst 35% too low."}, "notes": ["Those differ slightly, which adds to the error of any difference between the runs, and can by itself fail a check.", "The indices and the reflectance, at normal incidence, hold well below the gap and above the vibrations, and the polarisability is by Clausius and Mossotti's relation. A single permittivity is a mean over directions, and the single index and the reflectance follow from the mean electronic permittivity. The principal indices are listed lowest first, and the birefringence is their spread.", "Tensors have x along a and y in the plane of a and b, and a Born tensor is that of the atom at its site's listed position, with a row for each direction of the field.", "The structure's stability wasn't tested in HSE06.", "The values leave out spin–orbit coupling.", "The remaining notes are on the crystal's structure and ground state.", "The gap in r²SCAN+rVV10 is typically 20 to 30% too narrow, by our tests.", "With spin–orbit coupling a gap in r²SCAN+rVV10 is usually too narrow, so it needn't be nearer the real one than the gap without."], "caution": "Some of these results are doubtful; see the notes after them.", "values": {"electronic_permittivity": 10.9, "refractive_index": 3.3, "principal_refractive_indices": [3.294, 3.294, 3.327], "birefringence": 0.033, "reflectance_below_the_gap": 0.287, "electronic_polarisability_Å3_per_formula_unit": 22.0, "electronic_permittivity_tensor": [[10.8, 0, 0], [0, 10.8, 0], [0, 0, 11.1]], "born_charges_e": [{"site": "Al", "mean": 1.85, "tensor": [[1.9, 0, 0], [0, 1.84, -0.31], [0, -0.17, 1.82]]}, {"site": "Sn", "mean": -1.12, "tensor": [[-1.15, -0.01, 0], [0.01, -1.15, 0], [0, 0, -1.06]]}, {"site": "Te", "mean": -2.59, "tensor": [[-2.6, -0.01, 0], [0.01, -2.6, 0], [0, 0, -2.57]]}]}, "structure": {"cell": {"a": 6.21, "c": 12.451}, "sites": [["Al", "8d", 0.2336, 0.25, 0.125], ["Sn", "4a", 0, 0, 0], ["Te", "4b", 0, 0, 0.5]], "relaxed_in": "r²SCAN+rVV10", "starting_structure": "a calculated one from the Alexandria database"}, "ground_state": {"method": "r²SCAN+rVV10", "program": "dft", "energy_above_hull_meV_per_atom": 82, "magnetic_order": "none"}, "notes_on_the_results": {"notes": ["The field's k-mesh was a little too coarse. So HSE06's response is corrected by two thirds of the change that r²SCAN shows from that mesh to a converged one, since HSE06's electronic permittivity changed by about that share in our tests. Uncorrected, the mean electronic permittivity is 10.70.", "Where the gap without exact exchange is narrow or closed, as it is here, HSE06's electronic permittivity can be far off."]}, "run_times": {"this_property": ["HSE06 single point (8 atoms, 32 k-points): 22 s on 16 vCPUs (AMD EPYC).", "HSE06 DFPT permittivity and Born charges with their ground state (8 atoms, 32 k-points): 15 min on 16 vCPUs (AMD EPYC).", "HSE06 DFPT permittivity and Born charges with their ground state (8 atoms, 147 k-points): 34 min on 32 vCPUs (AMD EPYC).", "r²SCAN DFPT permittivity and Born charges with their ground state (8 atoms, 32 k-points): 72 s on 4 vCPUs (AMD EPYC).", "r²SCAN DFPT permittivity and Born charges with their ground state (8 atoms, 147 k-points): 1.9 min on 16 vCPUs (AMD EPYC).", "r²SCAN DFPT permittivity and Born charges with their ground state (8 atoms, 5×5×5 k-mesh, 9×9×9 k-mesh for the density and further k-points of its own for the field's response): 3.1 min on 4 vCPUs (Intel Xeon Platinum 8259CL).", "Together these used 23 vCPU-hours."]}}